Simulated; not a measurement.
{"formula": "Cs7Au5O2", "space_group": "Immm", "property": "band gap", "method": {"name": "HSE06, without phonons or spin–orbit coupling, but for the values that name the coupling", "program": "dft", "known_error": "In our tests on 150 semiconductors to which it gave 1 to 4 eV, HSE06 missed the measured gap by 0.3 eV on average, and was up to about 1 eV too narrow in ionic ones."}, "notes": ["The change that spin–orbit coupling makes to the gap is from HSE06 made self-consistent with it.", "In our tests on 16 gaps under 4 eV, HSE06 with the coupling was 0.2 eV narrower than measured on average, and it can be 1 eV narrower in an ionic crystal.", "Coordinates of k are in the reciprocal axes of the conventional cell."], "structure": {"cell": {"a": 6.03, "b": 9.663, "c": 17.235}, "sites": [["Cs", "2a", 0, 0, 0], ["Cs", "4h", 0, 0.2093, 0.5], ["Cs", "8l", 0, 0.2801, 0.1687], ["Au", "2d", 0.5, 0, 0.5], ["Au", "4i", 0, 0, 0.3133], ["Au", "4j", 0.5, 0, 0.1467], ["O", "4g", 0, 0.2918, 0]], "relaxed_in": "r²SCAN", "starting_structure": "a measured one from the Crystallography Open Database"}, "values": {"band_gap_eV": 1.81, "gap_type": "indirect", "valence_top_at": "zone-boundary point k = (0, 0.5, 0.5)", "conduction_bottom_at": "zone-boundary point k = (0, 0, 1)", "least_direct_gap_eV": 1.87, "least_direct_gap_at": "zone-boundary point k = (0, 0, 1)", "band_gap_with_spin_orbit_eV": 1.71, "least_direct_gap_with_spin_orbit_eV": 1.77}, "ground_state": {"method": "r²SCAN", "program": "dft", "energy_above_hull_meV_per_atom": 0, "band_gap_eV": 1.06, "band_gap_with_spin_orbit_eV": 0.96, "magnetic_order": "none"}, "run_times": {"this_property": ["HSE06 single point with band energies (14 atoms, 45 k-points, bands at 6 k-points): 46 s on 32 vCPUs (AMD EPYC).", "HSE06 single point with band energies (14 atoms, 9 k-points, bands at 2 k-points): 21 s on 16 vCPUs (AMD EPYC).", "HSE06+SOC single point with band energies (14 atoms, 9 k-points, bands at 2 k-points): 90 s on 32 vCPUs (AMD EPYC).", "Together these used 78 vCPU-minutes."]}}